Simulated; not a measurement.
{"formula": "Ca2Pd3Au3", "space_group": "Pmmm", "property": "orbital make-up of the electronic states", "method": {"name": "r²SCAN, with Löwdin's projections of the states", "program": "our DFT code", "known_error": "In our tests on 61 crystals, our DFT code and VASP agreed within 0.05 eV on a centre and 1 point on a share nine times in ten, but another choice of orbitals often changes a share by 10 to 60% of itself, and typically moves a centre by 0.1 eV, or by 0.3 for an early metal's d and 0.7 for a metal's p."}, "notes": ["Our DFT code projects the states on free atoms' orbitals, made orthogonal by Löwdin's method, and our own script averages over energy, so counts and shares are approximate.", "A shell's centre is the mean energy of the middle 80% of its filled states, over all its element's atoms, and its marks are the means around their 10% and 90% points. Its count includes its share of the bonds, so a formally empty shell has one too.", "Energies are from the Fermi level, and states are counted down to −12 eV. A shell may have gaps between its marks, so its centre is a mean and needn't be a level. Weight in a distant band can pull a mark far out, and the centre too.", "Densities of states are of both spins, and are converged to about 5%, except beside narrow peaks and in dips. Those at the Fermi level are averaged over about 0.1 eV, so beside a steep edge they take in its tail.", "The empty d shell of Ca is projected on for the shares, and not for the counts.", "The d shell of Ca is wide enough to take in part of the neighbours' states, so its weight at the Fermi level can be too high.", "These states are calculated without spin–orbit coupling, which would split Au 5d."], "caution": "Some of these results are doubtful; see the notes after them.", "values": {"filled_shells": {"Pd 4d": {"electrons_per_atom": 9.6, "centre_eV": -2.5, "lower_mark_eV": -4.4, "upper_mark_eV": -1.4}, "Au 5d": {"electrons_per_atom": 9.8, "centre_eV": -4.57, "lower_mark_eV": -5.6, "upper_mark_eV": -2.7}}, "states_at_the_fermi_level_per_eV_per_atom": 0.16, "mean_states_per_eV_per_atom_in_ranges_from_the_fermi_level": {"−1.5 to 0 eV": 0.55, "−0.3 to 0 eV": 0.19, "0 to 0.3 eV": 0.16, "0 to 1.5 eV": 0.26}, "shares_at_the_fermi_level_percent": {"Ca 3d": 20, "Pd 4d": 15, "Au 5d": 5, "the rest": 61}, "states_at_the_fermi_level_per_eV_per_atom_of_its_element": {"Ca 3d": 0.13, "Pd 4d": 0.064, "Au 5d": 0.02}}, "structure": {"cell": {"a": 4.167, "b": 4.245, "c": 8.115}, "sites": [["Ca", "2q", 0, 0, 0.2432], ["Pd", "1b", 0.5, 0, 0], ["Pd", "1d", 0.5, 0, 0.5], ["Pd", "1e", 0, 0.5, 0], ["Au", "1g", 0, 0.5, 0.5], ["Au", "2t", 0.5, 0.5, 0.2441]], "relaxed_in": "r²SCAN", "starting_structure": "a calculated one from the Alexandria database"}, "ground_state": {"method": "r²SCAN", "program": "our DFT code", "energy_above_hull_meV_per_atom": 8, "magnetic_order": "none"}, "notes_on_the_results": {"notes": ["Within 1.5 eV of the Fermi level the density of states, per eV and atom and averaged over about 0.1 eV, is highest (1.40) at −1.30 eV. Within 1.5 eV of the Fermi level it is lowest (0.16) at +0.20 eV.", "The rest of the states lies in shells that aren't named, such as most elements' outer s, or in no orbital, as between the atoms. At the Fermi level it is so large that the named shells are a poor description. Most metals' empty p shells aren't projected on, so their neighbours' counts and shares take in part of that weight."]}, "run_times": {"this_property": ["Our DFT code, r²SCAN single point with density of states, 2 runs (8 atoms, 405 k-points, 2,048-point k-mesh for the density of states): 26 to 27 s each on 16 vCPUs (AMD EPYC).", "Of these, the runs added for the analysis of the shells (methods run: r²SCAN) used 6.9 vCPU-minutes.", "Of these, the runs added for the analysis of the Fermi level (methods run: r²SCAN) used 7.2 vCPU-minutes.", "A calculation may also rest on runs that weren't added for it."]}}